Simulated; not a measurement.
{"property": "the formation energy and dipole of a step, from a vicinal face", "crystal": "fcc Ir", "terrace": "(110)", "step": "the step along [1-12]", "vicinal_face": "(11 9 -1)", "PBEsol_sizes_ang": {"terraces' width": 11.07, "step's period": 4.7, "step's height": 1.36}, "series": ["The step along [1-12] on Ir(110), by the terraces' width", "The step along [1-12] between (110) terraces, on the (11 9 -1) faces of fcc crystals, by the crystal"], "method": "Plane-wave PAW DFT in VASP 6.6.1, in r²SCAN+rVV10, PBEsol, RPBE and LDA, with the dataset Ir (made for PBE), a cutoff of 400 eV and 0.3 eV of first-order Methfessel–Paxton smearing, from which the energies are extrapolated to none. In rVV10, b is 11.95. PBEsol relaxed the atoms, keeping their symmetry, until no force passed 0.007 eV/Å, with rough real-space projectors and 16 k-points in the whole zone. Each method's energy is a single point on that structure, stretched to the method's own bulk lattice, on 74 k-points in PBEsol and as dense a mesh in the others. Each slab's energy includes a small correction for the truncation of its Ewald sum. The runs have no spin. There is no spin–orbit, zero-point or thermal term. No reconstruction was tried, though some real faces and edges have one.", "definitions": "A vicinal face is a regular staircase of terraces and steps, each one layer high. The step's energy is the face's energy less that of its terraces, for each period or length of step, so it includes the steps' interaction at this spacing. The terraces' part is read from a straight line through the energies of relaxed flat slabs of 10 to 24 layers, whose single points have 1050 k-points, at as many Ir atoms for the area projected on the terrace. That fit, and the mean that gives the terrace's work function, weight the thicker slabs more. The dipole is the fall in the work function from the flat terrace's, times the face's area for each period of step and the vacuum's permittivity, and is positive with its positive end outward. Each slab was cut from the bulk crystal with a centre of inversion, so that its two faces are alike, and no atom is held. Lengths are in Å, and atoms are listed from the outermost in. Neighbours are those within 3.25 Å as cut. An atom's move and the mean change in its distances to them are from the slab as cut. Its d centre is the mean energy of its filled d states, relative to the Fermi level.", "known_errors": "This method missed our check against 13 measured step energies, some of which are free energies at high temperature. r²SCAN+rVV10's median error was 17% (PBEsol 11%, LDA 14%, RPBE 41%), within our mark of 20%, but only 61% of clearly different pairs came in the right order, where we asked for 80%. Its eight values on Cu, Ag, Pt and Pb were all within 20%, and two on TiN(100) within 31%. On Nb(110) it was five times the measured value, whose surface probably held oxygen. Its dipoles were 28% under the measured one on Cu(111), and 76% under on Pt(111). In PBEsol tests, steps' energies on Cu(111), Cu(100), Ru(0001), Mo(110) and Ir(111) stayed within ±1.5% in slabs 16 to 24 Å thick. Al's were up to 17% higher at 18 Å than at 24 Å with a denser k-mesh and wider smearing, and their dipoles were up to 3.5 times as large, or of the other sign. From 24 to 36 Å, four of Al's then stayed within ±3%, though their dipoles still moved by 10 to 28%. One on Ir(110) varied by ±9% from 18 to 30 Å, one on Pb(100) by ±10% from 18 to 24 Å, and one on Pb(111) by ±13% from 18 to 36 Å. On wide terraces of Cu and Ag, a k-mesh 1.7 times as dense each way moved them by 1 to 3%. Relaxing in each method moved those on Cu, Ru, Mo and TiN(100) by at most 0.5%. None of 13 steps found a lower structure when shaken in a cell twice as long.", "step_energy_meV_per_period": {"r²SCAN+rVV10": 284, "PBEsol": 282, "RPBE": 226, "LDA": 289}, "step_energy_meV_per_ang": {"r²SCAN+rVV10": 60.2, "PBEsol": 60.0, "RPBE": 47.4, "LDA": 61.7}, "agreement": "The methods agree on its sign, and their range is 23% of their mean.", "changes_in_PBEsol's_energy_per_period_in_numerical_checks": {"a slab about 18 Å thick in place of 24": "-37 meV (13%)", "a k-mesh about 1.25 times as coarse each way": "-1 meV (0%)", "the two flat slabs of the nearest thicknesses in place of the line through all": "-13 meV (5%)"}, "trial_with_spin": "In r²SCAN+rVV10, on the relaxation's k-mesh and begun with 1 μB on each transition-metal atom, the thinner slab kept up to 0.13 μB on an atom, and changed in energy by +0 meV for each period of step, with its terrace and all that lies beneath.", "vicinal_face's_surface_energy_J_per_m2": {"r²SCAN+rVV10": 3.59, "PBEsol": 3.404, "RPBE": 2.666, "LDA": 3.564}, "vicinal_face's_work_function_eV": {"r²SCAN+rVV10": 5.05, "PBEsol": 5.07, "RPBE": 4.81, "LDA": 5.31}, "step_dipole_debye_per_period": {"r²SCAN+rVV10": -0.055, "PBEsol": -0.045, "RPBE": -0.052, "LDA": -0.042}, "change_in_PBEsol's_dipole_on_the_thinner_slab": "+0.025 debye (56%)", "in_PBEsol": {"missing_neighbours_per_period_beyond_the_terraces'": 1.0, "estimate_from_the_terrace's_energy_and_square_roots_of_neighbour_counts_meV_per_period": 377, "fall_in_the_step's_energy_by_relaxation_meV_per_period": 65, "slab": {"face": "(11 9 -1)", "atoms": {"Ir": 88}, "thickness_in_the_terrace's_layers": 17.6, "cell_ang": [[4.697, 0.0, 0.0], [0.783, 11.155, 0.0], [0.0, 0.0, 35.4]], "upper_face's_atoms_that_lack_neighbours": ["Ir at 0.71 6.33 29.20; 6 neighbours; moved by -0.08 -0.04 -0.21; bonds -3.8%; d centre -2.84 eV", "Ir at 3.89 4.20 28.99; 7 neighbours; moved by -0.02 +0.02 -0.15; bonds -2.7%; d centre -2.98 eV", "Ir at 2.34 1.99 28.72; 7 neighbours; moved by +0.00 +0.01 -0.15; bonds -2.5%; d centre -2.97 eV", "Ir at 1.57 10.93 28.46; 7 neighbours; moved by +0.00 -0.01 -0.14; bonds -2.4%; d centre -2.97 eV", "Ir at 4.73 8.70 28.24; 8 neighbours; moved by +0.03 -0.04 -0.09; bonds -1.7%; d centre -3.12 eV", "Ir at 3.09 6.56 28.09; 10 neighbours; moved by -0.05 +0.02 +0.02; bonds -0.4%; d centre -3.40 eV", "Ir at 1.56 4.30 27.81; 11 neighbours; moved by -0.01 -0.04 +0.02; bonds -0.7%; d centre -3.75 eV", "Ir at 4.69 2.12 27.57; 11 neighbours; moved by -0.01 -0.02 +0.04; bonds -0.4%; d centre -3.75 eV", "Ir at 3.92 11.07 27.31; 11 neighbours; moved by +0.01 -0.03 +0.06; bonds -0.3%; d centre -3.71 eV", "Ir at 2.37 8.90 27.03; 11 neighbours; moved by +0.02 +0.00 +0.04; bonds -0.3%; d centre -3.70 eV"]}}, "terrace's_surface_energy_J_per_m2": {"r²SCAN+rVV10": 3.53, "PBEsol": 3.342, "RPBE": 2.619, "LDA": 3.501}, "terrace's_work_function_eV": {"r²SCAN+rVV10": 5.01, "PBEsol": 5.04, "RPBE": 4.78, "LDA": 5.28}, "bulk_lattices_ang": {"r²SCAN+rVV10": {"a": 3.848}, "PBEsol": {"a": 3.835}, "RPBE": {"a": 3.888}, "LDA": {"a": 3.826}}, "doubts": ["Some of these results are doubtful; see the notes after them."], "notes_on_the_results": {"doubts": ["A numerical check moves PBEsol's 282 meV by 37 meV, so the values may be off by about as much.", "The thinner slab moves PBEsol's dipole of -0.045 debye by 0.025, so the dipoles are only rough."]}, "run_times": ["r²SCAN+rVV10 fit of a bulk lattice, in VASP (1 atoms): 113 s on 16 vCPUs (AMD EPYC).", "PBEsol fit of a bulk lattice, in VASP (1 atoms): 34 s on 16 vCPUs (AMD EPYC).", "RPBE fit of a bulk lattice, in VASP (1 atoms): 33 s on 16 vCPUs (AMD EPYC).", "LDA fit of a bulk lattice, in VASP (1 atoms): 56 s on 16 vCPUs (AMD EPYC).", "PBEsol relaxation of a slab, in VASP, 2 runs (66 to 88 atoms): 1,113 to 3,021 s each on 32 vCPUs (AMD EPYC, Intel Xeon).", "r²SCAN+rVV10 single point of a slab, in VASP, 3 runs (66 to 88 atoms): 583 to 33,881 s each on 32 vCPUs (AMD EPYC, Intel Xeon).", "PBEsol relaxation of a slab, in VASP, 15 runs (10 to 24 atoms): 464 to 4,107 s each on 16 vCPUs (AMD EPYC, Intel Xeon).", "r²SCAN+rVV10 single point of a slab, in VASP, 19 runs (10 to 24 atoms): 1,045 to 14,156 s each on 16 vCPUs (AMD EPYC, Intel Xeon).", "PBEsol single point of a slab, in VASP, 3 runs (66 to 88 atoms): 4,687 to 12,595 s each on 32 vCPUs (AMD EPYC, Intel Xeon).", "PBEsol single point of a slab, in VASP, 18 runs (10 to 24 atoms): 356 to 4,240 s each on 16 vCPUs (AMD EPYC, Intel Xeon).", "RPBE single point of a slab, in VASP (88 atoms): 9,767 s on 32 vCPUs (AMD EPYC).", "RPBE single point of a slab, in VASP, 16 runs (10 to 24 atoms): 398 to 4,263 s each on 16 vCPUs (AMD EPYC, Intel Xeon).", "LDA single point of a slab, in VASP (88 atoms): 7,521 s on 32 vCPUs (Intel Xeon).", "LDA single point of a slab, in VASP, 18 runs (10 to 24 atoms): 371 to 4,477 s each on 16 vCPUs (AMD EPYC, Intel Xeon)."]}